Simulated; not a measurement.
{"formula": "C4H6HgN8S2", "space_group": "P2_1/c", "property": "Bader charges", "method": {"name": "r²SCAN+rVV10, with Bader's analysis of the density", "program": "our DFT code", "known_error": "In our tests on over 100 crystals, our DFT code's and VASP's mean charges of an element differed by 0.01 e in the median, and by about 0.3 e at most, in perchlorates, where our DFT code's match a calculation with all the electrons."}, "notes": ["Sites are numbered by element in the order of the structure's list, and are given only where an element's atoms differ by 0.05 e or more.", "A Bader charge is not an oxidation state: in a salt it's usually smaller, and in an alloy it also counts how the atoms share the space.", "Our own script averages the atoms' charges, and gives any maximum of the density on a bond between two like atoms of a non-metal or metalloid to those atoms.", "The values leave out spin–orbit coupling.", "The remaining notes are on the crystal's structure and ground state.", "In a crystal of molecules, the gap in r²SCAN+rVV10 was typically 35 to 45% narrower than by G₀W₀ in our tests."], "structure": {"cell": {"a": 11.7, "b": 5.46, "c": 7.601, "beta": 94.17}, "sites": [["Hg", "2a", 0, 0, 0], ["C", "4e", 0.2049, 0.0131, 0.3188], ["C", "4e", 0.3964, 0.1981, 0.258], ["N", "4e", 0.175, 0.6864, 0.9053], ["N", "4e", 0.2729, 0.7105, 0.4725], ["N", "4e", 0.3202, 0.029, 0.3378], ["N", "4e", 0.361, 0.6624, 0.9335], ["H", "4e", 0.3602, 0.1186, 0.7601], ["H", "4e", 0.4061, 0.1418, 0.1222], ["H", "4e", 0.4787, 0.3076, 0.8345], ["S", "4e", 0.1201, 0.2322, 0.2103]], "relaxed_in": "r²SCAN+rVV10", "starting_structure": "a measured one from the Crystallography Open Database"}, "values": {"mean_charges_e": {"Hg": 0.73, "C": 0.58, "N": -0.44, "H": 0.09, "S": -0.03}, "charges_of_unlike_sites_e": {"C1": 0.86, "C2": 0.31, "N1": -0.7, "N2": -0.11, "N3": -0.85, "N4": -0.11}, "mean_basin_volumes_Å3": {"Hg": 23.1, "C": 8.1, "N": 12.5, "H": 6.0, "S": 25.3}}, "ground_state": {"method": "r²SCAN+rVV10", "program": "our DFT code", "energy_above_hull_meV_per_atom": 309, "magnetic_order": "none"}, "notes_on_the_results": {"notes": ["The remaining notes are on the crystal's structure and ground state.", "Its volume ends 5% smaller than in the measured structure from which it began. The calculation leaves out thermal and zero-point expansion."]}, "run_times": {"this_property": ["Our DFT code, r²SCAN+rVV10 single point with Bader charges (42 atoms, 80 k-points): 26 s on 16 vCPUs (AMD EPYC)."]}}